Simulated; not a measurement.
{"formula": "CuHg2AlTe4", "space_group": "Pmn2_1", "property": "surface energy and band edges", "of": {"face": "(1 1 0)", "termination": "CuTe, with HgTe at 0.42 Å beneath it as cut"}, "method": {"name": "r²SCAN+rVV10 on a slab, with HSE06 for the band edges that are marked so", "program": "dft", "known_error": "In our tests on ten faces, ionisation energies were on average 0.4 eV off in HSE06 and 0.8 in r²SCAN, and up to 1.1 and 1.7 too low (MgO), and seven faces' affinities 0.3 and 0.4 eV off on average, and up to 0.9 and 1.2; the surface energy is untested."}, "notes": ["The cut breaks 4.7 Hg–Te (2.82 to 2.83 Å) and 2.4 Cu–Te (2.59 Å) bonds per nm², for the two new faces together.", "The slab is bare and stoichiometric. A learned potential (PET-OMat) chose its cut and starting positions, from which r²SCAN+rVV10 relaxed it, with its middle held. A reconstruction may have been missed.", "The remaining notes are on the crystal's structure and ground state.", "The ground state's two gaps alone don't show whether spin–orbit coupling has inverted the bands.", "r²SCAN+rVV10 puts Cu's and Ag's filled d levels too high, so such a compound's gap is typically 0.6 to 1.1 eV too narrow, and can close.", "With spin–orbit coupling a gap in r²SCAN+rVV10 is usually too narrow, unless the bands are inverted, so it needn't be nearer the real one than the gap without."], "caution": "Some of these results are doubtful; see the notes after them.", "structure": {"cell": {"a": 8.758, "b": 7.67, "c": 7.291}, "sites": [["Cu", "2a", 0, 0.1577, 0], ["Hg", "4b", 0.2475, 0.3282, 0.4918], ["Al", "2a", 0, 0.8324, 0.4999], ["Te", "2a", 0, 0.1446, 0.6475], ["Te", "2a", 0, 0.8524, 0.1398], ["Te", "4b", 0.244, 0.3191, 0.1053]], "relaxed_in": "r²SCAN+rVV10", "starting_structure": "a calculated one from the Alexandria database", "slab": {"atoms": 48, "thickness_A": 17.3, "surface_cell": {"a": 7.29, "b": 11.64, "gamma": 90.0}}}, "values": {"surface_energy_J_per_m2": 0.27, "ionisation_energy_eV": 4.92, "electron_affinity_eV": 4.4, "ionisation_energy_hse06_eV": 5.21, "electron_affinity_hse06_eV": 4.2, "gap_at_face_eV": 0.52, "tensile_surface_stress_averaged_over_directions_N_per_m": 0.1, "outer_atoms_move_out_from_slab_middle_A": {"Te": 0.16, "Cu": -0.73}}, "ground_state": {"method": "r²SCAN+rVV10", "program": "dft", "energy_above_hull_meV_per_atom": 7, "magnetic_order": "none"}, "notes_on_the_results": {"notes": ["The values leave out spin–orbit coupling, which takes the crystal's gap from 0.52 to 0.33 eV, and can move both band edges. If it inverts the bands, the real face may have states that cross the gap.", "Another cut of this face gives 0.36 J/m²."]}, "run_times": {"this_property": ["The learned potential PET-OMat, first guess at the structure, which DFT may not use (16 atoms): 9 s on 4 vCPUs (AMD EPYC).", "The learned potential PET-OMat, screening and relaxations of candidate slabs, 3 runs (at most 128 atoms): from 40 s (1 face) to 8.5 min (13 faces) on 16 vCPUs (AMD EPYC), summing to 10 min.", "r²SCAN+rVV10 relaxation in a fixed cell, 3 runs (32 atoms, cell with vacuum, 5 steps): from 99 s (12 k-points) to 7.9 min (8 k-points) on 4 vCPUs, summing to 14 min.", "r²SCAN+rVV10 relaxation in a fixed cell, 5 runs (cell with vacuum): from 51 s (32 atoms, 12 k-points, 6 steps) to 95 s (48 atoms, 8 k-points, 6 steps) on 16 vCPUs (AMD EPYC), summing to 6.0 min.", "r²SCAN+rVV10 single point, 7 runs: from 38 s (16 atoms, 72 k-points) to 1.8 min (32 atoms, 12 k-points, cell with vacuum) on 4 vCPUs, summing to 7.4 min.", "r²SCAN+rVV10 single point, 9 runs (cell with vacuum): from 16 s (32 atoms, 6 k-points) to 75 s (48 atoms, 16 k-points) on 16 vCPUs, summing to 6.7 min.", "r²SCAN+rVV10 single point with band energies, 4 runs (48 atoms, cell with vacuum): from 1.7 min (12 k-points, bands at 14 k-points) to 2.5 min (16 k-points, bands at 20 k-points) on 16 vCPUs (AMD EPYC), summing to 7.8 min.", "r²SCAN+rVV10 single point with band energies, 2 runs (16 atoms, bands at 1 k-point): 30 s (36 k-points) and 35 s (54 k-points) on 4 vCPUs (AMD EPYC).", "HSE06 single point with band energies (16 atoms, 36 k-points, bands at 1 k-point): 33 s on 32 vCPUs (AMD EPYC).", "HSE06 single point (16 atoms, 36 k-points): 2.7 min on 32 vCPUs (AMD EPYC).", "HSE06 single point, 4 runs (32 atoms, cell with vacuum): from 98 s to 3.2 min (both of those: 6 k-points) on 16 vCPUs (AMD EPYC), summing to 9.8 min.", "Together these used 14 vCPU-hours.", "These runs were for 4 cuts of its faces together."]}}